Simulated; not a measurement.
{"formula": "CsScVI6", "space_group": "P312", "property": "electric field gradients and quadrupole couplings", "method": {"name": "r²SCAN+U+rVV10 (U = 1 eV on V)", "program": "dft", "known_error": "In our tests on 74 crystals, none a known magnet or with a U, 83 quadrupole couplings lay typically 10% from the measured ones, but small ones can be far off, and in four salts with nearly degenerate d orbitals Fe's Mössbauer splittings were mostly 1.6 to 3 times too large."}, "notes": ["The gradients are for atoms at rest. Vzz is the tensor's principal value of largest size. A coupling is the size of eQVzz/h, for the isotope's tabulated quadrupole moment Q (Stone, IAEA, INDC(NDS)-0833, 2021).", "Spin–orbit coupling is left out, which can move the gradients at and beside I. In our tests it moved some heavy elements' by next to nothing, and Bi's in Bi₂Se₃ by over half.", "The gradients are those of the magnetic state, whose order, uneven filling of the orbitals or slight distortion can give a site a gradient or an asymmetry that the structure's symmetry forbids. Where it makes a site's atoms differ, the largest is given. An NQR line leaves out the hyperfine field of that order, which would split it.", "The remaining notes are on the crystal's structure and ground state.", "In our tests on five chlorides and bromides, the gap in r²SCAN with a U was up to 1.5 eV too narrow.", "r²SCAN+U+rVV10 can choose the wrong magnetic order, or give one to a crystal that really has none."], "caution": "The crystal's structure or ground state is in some doubt; see the notes after the results.", "structure": {"cell": {"a": 7.33, "c": 8.716}, "sites": [["Cs", "1a", 0, 0, 0], ["Sc", "1d", "1/3", "2/3", 0.5], ["V", "1f", "2/3", "1/3", 0.5], ["I", "6l", 0.3605, 0.0022, 0.6891]], "relaxed_in": "r²SCAN+U+rVV10 (U = 1 eV on V)", "starting_structure": "a calculated one from the Alexandria database"}, "values": {"sites": {"Cs": {"Vzz_1e21_V_per_m2": -5.6, "asymmetry": 0.0, "isotope": "133Cs", "quadrupole_coupling_size_MHz": 0.464, "highest_NQR_line_MHz": 0.099}, "Sc": {"Vzz_1e21_V_per_m2": -0.011, "asymmetry": 0.0, "isotope": "45Sc", "quadrupole_coupling_size_MHz": 0.061, "highest_NQR_line_MHz": 0.013}, "V": {"Vzz_1e21_V_per_m2": -0.061, "asymmetry": 0.0, "isotope": "51V", "quadrupole_coupling_size_MHz": 0.077, "highest_NQR_line_MHz": 0.017}, "I": {"Vzz_1e21_V_per_m2": -20.6, "asymmetry": 0.27, "Vzz_axis": "at 88° to its shortest bond (to V)", "isotope": "127I", "quadrupole_coupling_size_MHz": 343, "highest_NQR_line_MHz": 101}}}, "ground_state": {"method": "r²SCAN+U+rVV10", "program": "dft", "energy_above_hull_meV_per_atom": 65, "magnetic_order": "ferromagnetic", "kind_of_order_is_decided_in_this_method": false}, "notes_on_the_results": {"notes": ["By Löwdin's projections, I's p orbital along the axis of Vzz holds 1.90 electrons, and the two across it 1.75 each on average. These counts move charge from anions to cations, so they compare only between sites with like neighbours, and to about 0.03 electron. In our tests an imbalance of under 0.2 electron followed the gradient poorly.", "The remaining notes are on the crystal's structure and ground state.", "The magnetic order is undecided, since the lowest states are too close to rank with confidence. The spins lie 7.3 Å or more apart and hardly couple, so they would be paramagnetic at all but the lowest temperatures."]}, "run_times": {"this_property": ["r²SCAN+U+rVV10 single point with electric field gradients (9 atoms, 150 k-points, spin-polarised): 45 s on 16 vCPUs (Intel Xeon).", "r²SCAN+U+rVV10 single point (9 atoms, 150 k-points, spin-polarised): 32 s on 16 vCPUs (Intel Xeon).", "Together these used 21 vCPU-minutes."]}}